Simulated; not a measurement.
{"material": "amorphous SiO₂/largely crystalline HfO₂ with an oxide layer of 50% Ca and 50% Dy", "family": "dipole layers between amorphous silica and largely crystalline hafnia", "design": {"dopant": "Ca", "codopant": "Dy", "share": 50}, "added_cations_1e14_per_cm2": {"Ca": 3.63, "Dy": 3.63}, "method": "Learned potentials made this structure. NEP89 quenched the two films, and PET-MAD relaxed them, and then, with every mass set to 25 u, melted the middle of the stack at 5000 K, held it at 3200 K for 4.5 ps, cooled it to 1400 K in 9 ps and then to 100 K, and relaxed it. r²SCAN in our DFT code at 500 eV (PAW, Γ point, dipole correction) then relaxed it for up to 12 steps, towards 0.12 eV/Å. Atoms tagged 0 stayed where the potentials put them, and those tagged 2 moved as one body. The undoped stacks' and crystalline oxides' values were calculated beforehand in our DFT code, with the same PAW files. A threshold shift is the vacuum step of a blank, which is the same stack with a layer of HfO₂, less this stack's. The learned potential is poor for open 4f shells, so it melted Y in place of Dy, and only the DFT relaxation tells the two apart. There Dy is trivalent, with its 4f electrons held in the core, so their levels are left out of the gap.", "check_against_measurements": "This method missed its check: for six elements, differences between mean shifts were 0.32 V off, where 0.25 was allowed and predicting no change gives 0.44. That supports a large change's direction, and not its size. The other quantities are unchecked. No measured shift was compared for Ca. Measured with Dy alone, in other stacks: about −0.25 V from a 1 nm cap, of which an unknown share reached the interface (Van Elshocht et al., Journal of Vacuum Science and Technology B 27, 209, 2009).", "limits": "There is no silicon channel, gate metal or fixed charge, and the layer was put at the interface by hand. The potentials have no explicit long-range electrostatics. PET-MAD's energies favour large dipoles more than r²SCAN's do, so it probably exaggerates differences between layers. The slab's free faces can set its gap. The melt's height is fixed by an assumed volume for each oxide, which the added thickness mostly repeats.", "note": "This is one small glass. Its step scatters from glass to glass by 0.6 to 1.2 V, depending on the layer, so only the mean of many is a prediction. A state's shares are as our DFT code divides it among the atoms, and another division would give other shares.", "caution": "Some of these results are doubtful; see the notes after them.", "zero_of_the_shifts": "The blank only adds HfO₂ to HfO₂, which should shift nothing, yet its vacuum step lies 0.26 ± 0.05 V from that of the stack with no layer, for an unknown cause. So the zero of these shifts is unsure by about that much, and those from the blank were mostly more negative than the measured ones.", "threshold_shift_of_all_cells_V": {"mean": -0.68, "standard_error": 0.082, "cells": 128, "mean_from_the_stack_with_no_layer": -0.415}, "r2SCAN": {"vacuum_step_hafnia_less_silica_eV": -0.937, "slab_gap_eV": 4.091, "highest_filled_state_shares": {"O": 0.95, "Si": 0.03, "Hf": 0.0, "Ca": 0.02, "Dy": 0.0}, "lowest_empty_state_shares": {"O": 0.59, "Si": 0.05, "Hf": 0.09, "Ca": 0.14, "Dy": 0.13}, "threshold_shift_V": -0.583, "largest_force_left_eV_per_angstrom": 0.313, "dopants": {"Ca": {"effective_coordination_number": 5.11, "oxygen_bond_angstrom": 2.369, "share_of_its_oxygens_on_Si": 0.65, "share_of_its_oxygens_on_Hf": 0.35}, "Dy": {"effective_coordination_number": 5.22, "oxygen_bond_angstrom": 2.259, "share_of_its_oxygens_on_Si": 0.39, "share_of_its_oxygens_on_Hf": 0.5}}, "Si_O_Si_bridges": 42, "oxygens_on_one_Si": 12, "O_O_bonds": 0}, "structure_from_the_learned_potentials": {"cell_angstrom": [10.5, 10.5, 29.0], "elements": "O Si O Si O O O Si O O Si Si O O Si Si O Si O Si O O O O O O Si O O Si Si O Si O O O O O O O O O Si O Si Si Si Si O O O O O O O O Si Si O O O O Si Si O O Si O O O O Si O O Hf O Hf O O O O O O O Hf Hf O Hf O O O O O O O O O O O Hf O Hf O O O Hf Hf O Hf O Hf O O O O Hf O O O O O Hf Hf Hf O Hf O Hf O O O O O Hf Hf O Hf Hf Hf O Hf O Hf O Ca Ca O Dy Ca O Ca O O O Dy O O Dy O O O Dy", "tags": "100110101110011100010110001110011100100000011001011110001000101100111110121121111111111222122111222222212111222122212121222111112221211222211122111111111111111111", "positions_angstrom": [[6.557, 1.922, 12.351], [8.084, 5.656, 6.587], [2.458, 1.23, 7.783], [1.61, 0.565, 12.34], [3.914, 5.914, 9.912], [4.621, 7.228, 5.492], [2.479, 2.939, 9.83], [8.967, 0.831, 7.172], [3.809, 6.809, 12.416], [5.629, 7.804, 10.127], [2.887, 3.251, 11.332], [7.81, 8.662, 6.789], [7.625, 8.585, 8.422], [8.355, 7.128, 10.562], [2.947, 6.176, 11.228], [6.428, 9.004, 9.501], [8.011, 5.58, 8.216], [2.859, 3.557, 5.754], [8.404, 7.239, 6.26], [8.257, 4.916, 14.357], [5.014, 1.647, 7.23], [7.388, 5.993, 15.17], [1.105, 0.539, 10.733], [6.356, 9.006, 6.157], [0.539, 3.223, 7.952], [4.599, 8.04, 7.956], [5.937, 2.804, 11.148], [9.291, 4.745, 10.382], [8.573, 8.474, 12.894], [5.016, 5.669, 5.906], [3.93, 6.607, 8.382], [0.464, 0.845, 13.482], [1.234, 7.402, 9.195], [2.306, 4.717, 11.73], [9.648, 1.973, 6.223], [4.716, 5.544, 7.484], [2.58, 9.915, 12.887], [10.43, 6.488, 8.94], [6.643, 5.344, 5.822], [5.637, 10.237, 8.745], [2.336, 6.854, 8.14], [2.965, 3.714, 7.366], [6.07, 1.26, 8.377], [6.843, 4.171, 11.067], [8.486, 8.647, 11.321], [10.417, 3.417, 6.433], [4.815, 8.59, 6.426], [2.946, 4.541, 15.658], [9.85, 0.458, 8.466], [9.768, 9.407, 10.767], [2.759, 10.302, 17.8], [2.264, 2.136, 12.308], [1.724, 7.11, 10.728], [3.967, 4.629, 5.159], [7.546, 1.38, 7.73], [0.984, 8.976, 9.031], [7.817, 2.208, 13.354], [3.644, 0.997, 6.641], [3.87, 9.921, 6.211], [9.304, 4.615, 6.202], [4.478, 3.313, 11.543], [1.226, 3.705, 5.451], [8.973, 6.073, 9.456], [8.388, 4.312, 11.608], [8.76, 9.914, 6.384], [3.258, 1.998, 5.395], [0.162, 10.193, 9.693], [7.26, 9.586, 10.799], [5.963, 2.157, 9.703], [8.156, 5.42, 12.774], [8.945, 2.953, 12.336], [2.073, 2.758, 8.318], [9.79, 4.766, 14.752], [3.154, 9.153, 22.019], [8.361, 3.762, 18.616], [8.293, 5.248, 19.977], [1.402, 8.038, 22.304], [0.948, 8.33, 15.013], [10.256, 7.686, 18.065], [3.125, 4.741, 18.618], [1.458, 10.477, 20.012], [10.279, 10.243, 18.137], [4.91, 2.514, 20.134], [1.221, 5.335, 19.962], [3.16, 1.107, 19.648], [3.174, 6.41, 19.753], [4.812, 0.008, 19.652], [10.153, 0.125, 23.407], [8.401, 4.223, 23.833], [4.9, 4.222, 23.841], [4.907, 7.72, 20.136], [8.404, 1.417, 23.782], [1.404, 9.477, 23.831], [6.526, 7.501, 17.859], [4.463, 4.716, 16.368], [1.353, 7.794, 20.214], [10.152, 9.153, 22.018], [8.401, 9.475, 23.833], [4.902, 6.666, 23.784], [3.154, 5.373, 23.409], [10.149, 1.376, 21.823], [3.154, 0.122, 23.41], [1.399, 6.667, 23.776], [8.37, 2.536, 20.196], [1.398, 1.418, 23.78], [10.189, 1.111, 19.701], [10.028, 6.432, 19.694], [9.964, 5.04, 18.097], [6.652, 0.123, 23.41], [3.155, 3.903, 22.018], [8.401, 2.787, 22.307], [8.461, 0.027, 19.844], [6.648, 3.904, 22.02], [3.154, 1.376, 21.827], [4.903, 9.474, 23.837], [1.226, 3.91, 18.55], [6.647, 6.627, 21.828], [1.617, 4.359, 16.614], [6.65, 9.154, 22.017], [1.458, 2.521, 20.089], [10.152, 6.625, 21.823], [8.401, 8.038, 22.307], [6.651, 5.372, 23.411], [8.555, 9.129, 18.205], [5.034, 5.224, 19.942], [6.59, 6.493, 19.696], [8.52, 9.425, 16.217], [1.381, 8.992, 18.58], [1.405, 4.225, 23.833], [3.154, 6.626, 21.826], [4.906, 1.417, 23.786], [4.683, 7.692, 15.723], [8.404, 6.664, 23.777], [5.871, 6.274, 16.374], [4.899, 3.774, 18.517], [10.153, 3.901, 22.018], [4.902, 8.036, 22.308], [1.404, 2.787, 22.306], [10.153, 5.373, 23.406], [8.355, 7.808, 20.006], [6.631, 1.008, 19.67], [6.735, 2.395, 18.113], [4.901, 2.786, 22.31], [6.651, 1.378, 21.826], [0.408, 6.325, 16.076], [5.987, 6.473, 11.669], [10.061, 2.534, 18.236], [9.704, 9.59, 14.396], [7.026, 0.752, 16.155], [4.887, 0.195, 16.048], [0.78, 3.235, 13.812], [2.499, 5.844, 14.816], [2.951, 7.65, 18.168], [8.252, 0.963, 14.201], [3.138, 1.201, 16.102], [6.774, 10.155, 18.102], [3.392, 2.328, 17.966], [2.944, 7.965, 14.2], [2.904, 3.097, 14.885], [6.634, 4.947, 17.96], [7.458, 3.452, 14.388], [4.779, 9.124, 17.769]]}, "structure_after_r2SCAN": {"cell_angstrom": [10.5, 10.5, 29.0], "elements": "O Si O Si O O O Si O O Si Si O O Si Si O Si O Si O O O O O O Si O O Si Si O Si O O O O O O O O O Si O Si Si Si Si O O O O O O O O Si Si O O O O Si Si O O Si O O O O Si O O Hf O Hf O O O O O O O Hf Hf O Hf O O O O O O O O O O O Hf O Hf O O O Hf Hf O Hf O Hf O O O O Hf O O O O O Hf Hf Hf O Hf O Hf O O O O O Hf Hf O Hf Hf Hf O Hf O Hf O Ca Ca O Dy Ca O Ca O O O Dy O O Dy O O O Dy", "tags": "100110101110011100010110001110011100100000011001011110001000101100111110121121111111111222122111222222212111222122212121222111112221211222211122111111111111111111", "positions_angstrom": [[6.421, 1.797, 12.241], [8.084, 5.656, 6.587], [2.458, 1.23, 7.783], [1.329, 0.771, 12.368], [3.961, 6.017, 9.916], [4.621, 7.228, 5.492], [2.411, 2.996, 9.832], [8.967, 0.831, 7.172], [3.753, 7.025, 12.457], [5.697, 7.951, 10.334], [2.706, 3.326, 11.366], [7.81, 8.662, 6.789], [7.625, 8.585, 8.422], [8.41, 7.212, 10.498], [3.022, 6.299, 11.226], [6.447, 9.053, 9.506], [8.011, 5.58, 8.216], [2.859, 3.557, 5.754], [8.404, 7.239, 6.26], [7.676, 5.072, 14.168], [5.014, 1.647, 7.23], [6.581, 6.183, 14.61], [1.049, 0.594, 10.723], [6.356, 9.006, 6.157], [0.539, 3.223, 7.952], [4.599, 8.04, 7.956], [5.737, 2.746, 11.118], [9.153, 4.754, 10.369], [8.205, 8.505, 12.788], [5.016, 5.669, 5.906], [3.93, 6.607, 8.382], [0.119, 0.949, 13.469], [1.238, 7.401, 9.195], [2.384, 4.865, 11.698], [9.648, 1.973, 6.223], [4.716, 5.544, 7.484], [2.388, 10.279, 13.088], [10.43, 6.488, 8.94], [6.643, 5.344, 5.822], [5.637, 10.237, 8.745], [2.336, 6.854, 8.14], [2.965, 3.714, 7.366], [6.07, 1.26, 8.377], [6.618, 4.109, 11.021], [8.475, 8.709, 11.22], [10.417, 3.417, 6.433], [4.815, 8.59, 6.426], [2.376, 4.64, 15.341], [9.85, 0.458, 8.466], [9.869, 9.395, 10.88], [2.1, 10.406, 17.426], [1.762, 2.394, 12.281], [1.751, 7.191, 10.73], [3.967, 4.629, 5.159], [7.546, 1.38, 7.73], [0.984, 8.976, 9.031], [7.536, 2.319, 13.292], [3.644, 0.997, 6.641], [3.87, 9.921, 6.211], [9.304, 4.615, 6.202], [4.266, 3.049, 11.645], [1.226, 3.705, 5.451], [8.961, 6.096, 9.442], [8.133, 4.362, 11.514], [8.76, 9.914, 6.384], [3.258, 1.998, 5.395], [0.16, 10.192, 9.698], [7.408, 9.782, 10.629], [5.809, 2.173, 9.649], [7.904, 5.544, 12.604], [8.72, 3.068, 12.364], [2.073, 2.758, 8.318], [9.094, 4.952, 14.827], [2.448, 9.3, 21.615], [7.696, 3.883, 18.21], [7.62, 5.361, 19.588], [0.695, 8.186, 21.9], [0.5, 8.571, 15.0], [9.548, 7.795, 17.7], [2.427, 4.848, 18.209], [0.751, 10.6, 19.59], [9.56, 10.361, 17.713], [4.205, 2.654, 19.735], [0.562, 5.449, 19.584], [2.46, 1.239, 19.231], [2.477, 6.517, 19.349], [4.114, 0.153, 19.298], [9.446, 0.273, 23.003], [7.695, 4.37, 23.429], [4.194, 4.37, 23.436], [4.211, 7.859, 19.696], [7.697, 1.564, 23.378], [0.698, 9.624, 23.427], [5.949, 7.635, 17.525], [3.856, 4.882, 16.069], [0.647, 7.932, 19.804], [9.445, 9.3, 21.614], [7.694, 9.622, 23.429], [4.195, 6.813, 23.379], [2.447, 5.52, 23.005], [9.443, 1.523, 21.418], [2.448, 0.269, 23.006], [0.692, 6.814, 23.372], [7.668, 2.665, 19.785], [0.692, 1.566, 23.376], [9.493, 1.225, 19.295], [9.367, 6.542, 19.325], [9.331, 5.15, 17.751], [5.946, 0.271, 23.005], [2.448, 4.05, 21.614], [7.694, 2.935, 21.903], [7.774, 0.15, 19.481], [5.942, 4.051, 21.616], [2.447, 1.523, 21.423], [4.196, 9.621, 23.432], [0.555, 4.011, 18.158], [5.94, 6.774, 21.423], [0.961, 4.365, 16.175], [5.943, 9.302, 21.613], [0.763, 2.645, 19.686], [9.445, 6.772, 21.419], [7.694, 8.186, 21.903], [5.944, 5.519, 23.007], [7.835, 9.21, 17.887], [4.353, 5.354, 19.49], [5.926, 6.597, 19.329], [7.777, 9.402, 15.885], [0.676, 9.118, 18.15], [0.698, 4.372, 23.429], [2.447, 6.773, 21.422], [4.199, 1.564, 23.381], [4.088, 7.83, 15.504], [7.697, 6.811, 23.373], [5.268, 6.402, 16.064], [4.214, 3.875, 18.095], [9.447, 4.048, 21.614], [4.196, 8.183, 21.904], [0.697, 2.934, 21.902], [9.446, 5.52, 23.002], [7.674, 7.93, 19.654], [5.937, 1.153, 19.294], [6.036, 2.506, 17.712], [4.195, 2.933, 21.906], [5.944, 1.525, 21.421], [-0.085, 6.484, 15.867], [6.072, 7.188, 12.3], [9.37, 2.637, 17.82], [9.239, 9.726, 14.343], [6.337, 0.795, 15.835], [4.244, 0.192, 15.721], [0.174, 3.303, 13.924], [1.92, 5.972, 14.539], [2.213, 7.72, 17.751], [8.014, 1.205, 14.287], [2.483, 1.167, 15.607], [6.081, 10.268, 17.775], [2.731, 2.415, 17.53], [2.481, 8.126, 14.056], [2.475, 3.195, 14.615], [6.014, 5.061, 17.552], [6.919, 3.601, 14.144], [4.106, 9.215, 17.506]]}, "notes_on_the_results": {"known_limit": "Where our DFT code holds a lanthanide's 4f shell in the core, it uses pslibrary's PAW files with an added f projector. That projector was set by agreement with VASP, so a repeat in VASP isn't wholly independent. "}, "run_times": ["melt and quench of 2 cells with the learned potential PET-MAD, 64 runs (162 atoms): 2,986 to 5,353 s each on 4 vCPUs (AMD EPYC, Intel Xeon).", "r²SCAN relaxation in our DFT code, 128 runs (162 atoms): 137 to 1,012 s each on 16 vCPUs (AMD EPYC, Intel Xeon).", "HSE06 single point in our DFT code, 4 runs (162 atoms): 480 to 729 s each on 16 vCPUs (AMD EPYC)."]}